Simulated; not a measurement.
{"formula": "Ac2SI2", "space_group": "R-3m", "property": "orbital make-up of the electronic states", "method": {"name": "r²SCAN+rVV10, with Löwdin's projections of the states", "program": "our DFT code", "known_error": "In our tests on 61 crystals, our DFT code and VASP agreed within 0.05 eV on a centre and 1 point on a share nine times in ten, but another choice of orbitals often changes a share by 10 to 60% of itself, and typically moves a centre by 0.1 eV, or by 0.3 for an early metal's d and 0.7 for a metal's p."}, "notes": ["Our DFT code projects the states on free atoms' orbitals, made orthogonal by Löwdin's method, and our own script averages over energy, so counts and shares are approximate.", "A shell's centre is the mean energy of the middle 80% of its filled states, over all its element's atoms, and its marks are the means around their 10% and 90% points. Its count includes its share of the bonds, so a formally empty shell has one too.", "Energies are from the Fermi level, and states are counted down to −12 eV, or −17 for Ac 6d, S 3p and I 5p. A shell may have gaps between its marks, so its centre is a mean and needn't be a level. Weight in a distant band can pull a mark far out, and the centre too.", "Densities of states are of both spins, and are converged to about 5%, except beside narrow peaks and in dips. Those at the Fermi level are averaged over about 0.1 eV, so beside a steep edge they take in its tail.", "The rest of the states lies in shells that aren't named, such as most elements' outer s, or in no orbital, as between the atoms. Most metals' empty p shells aren't projected on, so their neighbours' counts and shares take in part of that weight.", "The d shell of Ac is wide enough to take in part of the neighbours' states, so its weight in the filled states and at the Fermi level can be too high.", "The f shell of Ac is empty in the free atom, so its count is mixed in from other states, and its weight in the filled states and at the Fermi level depends much on the projection.", "These states are calculated without spin–orbit coupling, which would split I 5p."], "caution": "The crystal's structure or ground state is in some doubt; see the notes after the results.", "values": {"filled_shells": {"Ac 6d": {"electrons_per_atom": 2.1, "centre_eV": null, "lower_mark_eV": null, "upper_mark_eV": -0.6}, "Ac 5f": {"electrons_per_atom": 0.3, "centre_eV": -3.94, "lower_mark_eV": -5.6, "upper_mark_eV": -0.6}, "S 3p": {"electrons_per_atom": 4.4, "centre_eV": -5.12, "lower_mark_eV": -5.9, "upper_mark_eV": -4.2}, "I 5p": {"electrons_per_atom": 5.1, "centre_eV": -4.43, "lower_mark_eV": -5.5, "upper_mark_eV": -3.8}}, "states_at_the_fermi_level_per_eV_per_atom": 0.26, "mean_states_per_eV_per_atom_in_ranges_from_the_fermi_level": {"−1.5 to 0 eV": 0.27, "−0.3 to 0 eV": 0.12, "0 to 0.3 eV": 0.42, "0 to 1.5 eV": 0.58}, "shares_at_the_fermi_level_percent": {"Ac 6d": 78, "Ac 5f": 12, "I 5p": 4, "S 3p": 2, "the rest": 4}, "states_at_the_fermi_level_per_eV_per_atom_of_its_element": {"Ac 6d": 0.5, "Ac 5f": 0.077, "S 3p": 0.023, "I 5p": 0.028}}, "structure": {"cell": {"a": 4.428, "c": 32.747}, "sites": [["Ac", "6c", 0, 0, 0.3818], ["S", "3a", 0, 0, 0], ["I", "6c", 0, 0, 0.2179]], "relaxed_in": "r²SCAN+rVV10", "starting_structure": "a calculated one from the Alexandria database"}, "ground_state": {"method": "r²SCAN+rVV10", "program": "our DFT code", "energy_above_hull_meV_per_atom": 0, "magnetic_order": "none"}, "notes_on_the_results": {"notes": ["Part of Ac 6d lies far down, among the s bands, which pull its lower mark down to −11.3 eV, and can pull its centre too, which comes out at −3.79 eV, so neither is given as a value.", "Within 1.5 eV of the Fermi level the density of states, per eV and atom and averaged over about 0.1 eV, is highest (1.12) at +1.40 eV. Within 1.5 eV of the Fermi level it is lowest (0.089) at the lower end of that range.", "The remaining notes are on the crystal's structure and ground state.", "The crystal's relaxation moved far from the starting structure.", "The crystal's relaxation began in space group C2/m with 5 atoms in the primitive cell, and ended within 0.03 Å of the higher symmetry of space group R-3m."]}, "run_times": {"this_property": ["Our DFT code, r²SCAN+rVV10 single point with density of states (5 atoms, 10×10×10 k-mesh, 18×18×18 k-mesh for the density of states): 2.6 min on 16 vCPUs (Intel Xeon)."]}}